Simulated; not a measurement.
{"formula": "Ti4Ni15Sb", "space_group": "P4/mmm", "property": "relaxed structure and formation energy", "method": {"name": "r²SCAN", "program": "dft", "known_error": "On alloys and other crystals with few anions or none in our tests, it missed measured formation enthalpies by 0.05 eV per atom and volumes by 1.5% on average. Its competing phases and elements may have used any of our builds. Put on one zero, their energies agreed within 0.13 meV per atom in nine of ten, but about one magnetic run in fifty ended in another state."}, "notes": ["A learned potential took the relaxation's first steps, and DFT finished it. No distortion of lower symmetry was looked for, except any that an order of spins or orbitals brings, so the crystal may be unstable against one.", "The values with spin–orbit coupling rest on a further run, with no atom moved. All the others leave it out.", "The hull is built from a list of measured and predicted phases of these elements, in the same method. Most of those were relaxed by a learned potential and then loosely by DFT, which in a few left the potential's cell as it was.", "In our tests the cohesive energies of 22 transition metals missed by 0.4 eV per atom on average, and a compound carries its elements' errors in proportion.", "The states at the Fermi level are averaged over about 0.1 eV.", "A label such as Ti1 counts that element's sites, in the structure's order.", "The formation energy is relative to ω-Ti (lower in r²SCAN than its usual form), ferromagnetic fcc Ni and rhombohedral Sb.", "Our list of phases has no other structure of this formula, so none was compared."], "structure": {"cell": {"a": 3.599, "c": 17.959}, "sites": [["Ti", "2g", 0, 0, 0.2038], ["Ti", "2g", 0, 0, 0.4011], ["Ni", "1c", 0.5, 0.5, 0], ["Ni", "2e", 0, 0.5, 0.5], ["Ni", "2h", 0.5, 0.5, 0.2043], ["Ni", "2h", 0.5, 0.5, 0.4015], ["Ni", "4i", 0, 0.5, 0.1066], ["Ni", "4i", 0, 0.5, 0.3032], ["Sb", "1a", 0, 0, 0]], "relaxed_in": "r²SCAN", "before_relaxation": {"source": "a calculated one from the Alexandria database", "space_group": "P4/mmm", "cell": {"a": 3.633, "c": 18.198}, "sites": [["Ti", "2g", 0, 0, 0.2038], ["Ti", "2g", 0, 0, 0.401], ["Ni", "1c", 0.5, 0.5, 0], ["Ni", "2e", 0, 0.5, 0.5], ["Ni", "2h", 0.5, 0.5, 0.2045], ["Ni", "2h", 0.5, 0.5, 0.4016], ["Ni", "4i", 0, 0.5, 0.1069], ["Ni", "4i", 0, 0.5, 0.3033], ["Sb", "1a", 0, 0, 0]]}}, "values": {"formation_energy_eV_per_atom": -0.379, "energy_above_hull_meV_per_atom": 18, "cohesive_energy_eV_per_atom": 4.93, "band_gap_eV": 0.0, "states_at_fermi_level_per_eV_per_atom": 0.34, "unenhanced_sommerfeld_coefficient_mJ_per_K2_per_mol_of_atoms": 0.8, "density_g_per_cm3": 8.52, "volume_Å3_per_atom": 11.63, "magnetic_order": "none", "formation_energy_with_spin_orbit_eV_per_atom": -0.379, "band_gap_with_spin_orbit_eV": 0.0, "states_at_fermi_level_with_spin_orbit_per_eV_per_atom": 0.34, "dimensions_of_bonding": 3, "is_polar": false, "nearest_neighbours_Å": {"Ni–Ni": 2.51, "Ti–Ni": 2.51, "Ni–Sb": 2.54}, "neighbours": {"Ti1 and Ti2": "12 Ni at 2.51 to 2.54 Å [cuboctahedron]", "Ni1": "4 Sb at 2.54 Å and 8 Ni at 2.63 Å [cuboctahedron]", "Ni2, Ni3, Ni4 and Ni6": "8 Ni at 2.51 to 2.54 Å and 4 Ti at 2.52 to 2.54 Å [cuboctahedron]", "Ni5": "2 Ti at 2.51 Å, 8 Ni (2 at 2.51, 4 at 2.54 and 2 at 2.63 Å) and 2 Sb at 2.63 Å [cuboctahedron]", "Sb": "12 Ni (4 at 2.54 and 8 at 2.63 Å) [cuboctahedron]"}, "shortest_distances_of_other_pairs_Å": {"Ti–Ti": 3.54, "Sb–Sb": 3.6, "Ti–Sb": 3.66}, "lowest_mixture_of_other_formulas": [{"formula": "TiNi3", "space_group": "P6_3/mmc", "share_of_atoms": 0.8, "formation_energy_eV_per_atom": -0.465, "structure_is_from": "the Materials Project"}, {"formula": "NiSb", "space_group": "P6_3/mmc", "share_of_atoms": 0.1, "formation_energy_eV_per_atom": -0.255, "structure_is_from": "the Materials Project"}, {"formula": "Ni", "share_of_atoms": 0.1}], "energy_above_that_mixture_meV_per_atom": 18}, "notes_on_the_results": {"notes": ["The relaxed crystal is itself among the listed phases, one from Alexandria.", "No lower state came from starting with parallel or opposed spins."]}, "run_times": {"relaxation_and_ground_state": ["The learned potential PET-OMat, first guess at the structure, which DFT may not use (20 atoms): 11 s on 4 vCPUs (AMD EPYC).", "r²SCAN single point, 8 runs (20 atoms): from 21 s (196 k-points, light settings) to 75 s (144 k-points, spin-polarised, light settings) on 4 vCPUs (Intel Xeon), summing to 6.0 min.", "r²SCAN single point, 4 runs: from 20 s (20 atoms, 900 k-points) to 35 s (40 atoms, 72 k-points, spin-polarised, light settings) on 16 vCPUs, summing to 1.8 min.", "r²SCAN relaxation (20 atoms, 162 k-points, 5 steps): 10 s on 16 vCPUs (AMD EPYC).", "r²SCAN single point with band energies (20 atoms, 256 k-points, bands at 124 k-points): 16 s on 16 vCPUs (AMD EPYC).", "r²SCAN single point with density of states (20 atoms, 98 k-points, 784-point k-mesh for the density of states): 13 s on 16 vCPUs (AMD EPYC).", "r²SCAN+SOC single point with density of states (20 atoms, 98 k-points, 784-point k-mesh for the density of states): 51 s on 16 vCPUs (AMD EPYC).", "Together these used 77 vCPU-minutes."]}}